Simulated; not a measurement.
{"formula": "BaAgScTe2Se", "space_group": "Cmcm", "property": "barrier to an ion's migration", "of": {"ion": "Ag", "charge": 1, "mechanism": "interstitial", "path": "the easiest"}, "method": {"name": "r²SCAN+rVV10 in a supercell, on paths from nudged elastic bands in the learned potential PET-MAD", "program": "The DFT code, with UPET 0.3.1 and ASE 3.30 for the paths", "known_error": "For insulators' own interstitials we have compared only four barriers with measurements, and plain r²SCAN was 0.2 to 0.4 eV too low for F in three fluorites, and 0.06 for Ag in AgBr."}, "notes": ["The barrier is the least energy, above the lowest form of one isolated interstitial, at which the hops that were found join into an endless path. The energy to make the interstitial, its binding to other defects, and zero-point motion are left out.", "The supercell has 72 atoms and repeats every 13.0 Å, with the crystal's lattice held. The interstitial is made by adding Ag⁺, against a uniform background charge, so no polaron goes with it.", "The potential's own figures, the hops' lengths and the size corrections come from structures that the learned potential PET-MAD relaxed and DFT didn't. The potential was trained on r²SCAN, and has no notion of charge.", "Each energy has its own size correction, for the strain between the defect and its periodic copies, which the potential finds in a cell of 288 atoms.", "The search follows a limited number of forms and hops, and can miss a lower path.", "Fixed settings of the search for hops, unless a run says otherwise: BFGS relaxes the defect's forms to 0.015 eV/Å or for 150 steps, whichever comes first. Each hop is first relaxed halfway along, in up to 5 of the roomiest ways past the atoms in between. Only hops that may bear on a barrier, and a few more, get a band, by one of those ways. Another way gets one only if its middle lies below that band's top, so a lower way can be missed. A band starts with 5 to 9 images between its ends, and has springs of 1 eV/Å² and the improved tangent. FIRE moves it to 0.3 eV/Å or for 25 steps, and then, with its top image climbing and looser limits for the others, to 0.04 eV/Å or for 80 steps. A band that passes a resting place is split there. A top image that hasn't settled is then moved on its own, by BFGS. A hop is given up if its ends relax to other places, if over 0.12 eV/Å is left on its top image, or if an atom jumps over 2.2 Å between images. In a larger cell BFGS relaxes each form and saddle to 0.01 eV/Å or for 110 steps, with a saddle kept from moving along its unstable mode, or along its band if none is found. It counts as lost there if its fastest atom's distance to one of its 4 nearest neighbours changes by over 0.3 Å. Any band still running 120 minutes into the search is stopped, and so is any relaxation at 180 minutes.", "Fixed settings of the denser bands in PET-MAD: up to 12 hops that still have no saddle, and may decide the easiest path or the barrier that was asked for, get such bands from two starts, and keep the lower. Those have 7 to 35 images between their ends, whatever number the run has set, and springs of 5 eV/Å². FIRE moves them whole for up to 250 steps, and only then do their top images climb, by BFGS. They are given up 220 minutes into the search, and in this potential the search's other two limits on time are 180 minutes longer than usual.", "Fixed settings of DFT's correction of a hop: it takes up to 10 quasi-Newton steps, which start from the potential's force constants and move no atom over 0.2 Å. They end once the next is predicted to change the energy by under 0.02 eV, or 0.06 after the last that is allowed, and that change is added. A saddle whose first forces reach 0.15 eV/Å (rms) is also tested by a step off it, if any step is left.", "The values leave out spin–orbit coupling.", "The remaining notes are on the crystal's structure and ground state.", "r²SCAN+rVV10 puts Cu's and Ag's filled d levels too high, so such a compound's gap is typically 0.6 to 1.1 eV too narrow, and can close.", "With spin–orbit coupling a gap in r²SCAN+rVV10 is usually too narrow, so it needn't be nearer the real one than the gap without."], "structure": {"cell": {"a": 4.347, "b": 14.564, "c": 10.768}, "sites": [["Ag", "4c", 0, 0.472, 0.25], ["Ba", "4c", 0, 0.7425, 0.25], ["Sc", "4a", 0, 0, 0], ["Te", "8f", 0, 0.3635, 0.0432], ["Se", "4c", 0, 0.0722, 0.25]], "relaxed_in": "r²SCAN+rVV10", "starting_structure": "a calculated one from the Open Quantum Materials Database"}, "values": {"barrier_eV": 0.5, "path_crosses_the_crystal": "along a", "hops_calculated_in_DFT": [{"between": "form B and form C", "length_Å": 1.92, "saddle_above_the_lowest_form_eV": 0.48}, {"between": "form B and form B", "atoms_move_in_step": false, "atoms_move_by_Å": [1.54, 1.46, 1.46], "saddle_above_the_lowest_form_eV": 0.5}, {"between": "form B and form D", "atoms_move_in_step": false, "atoms_move_by_Å": [1.61, 1.46, 1.44], "saddle_above_the_lowest_form_eV": 0.51}, {"between": "form B and form B", "atoms_move_by_Å": [1.66, 1.46, 1.46], "saddle_above_the_lowest_form_eV": 0.69}, {"between": "form D and form D", "atoms_move_by_Å": [1.7, 1.44, 1.43], "saddle_above_the_lowest_form_eV": 0.69}], "energy_above_the_lowest_form_eV": {"form A": 0.0, "form B": 0.38, "form C": 0.39}, "neighbours_of_the_ion_that_moves_farthest": {"at_the_limiting_saddle": "1 Se at 2.55 Å and 2 Te at 2.73 to 2.94 Å", "nearest_other_atom_there": "Ag at 2.70 Å", "nearest_Se_there_had_they_not_moved": "2.15 Å"}, "size_correction_in_the_barrier_eV": 0.0, "by_the_learned_potential_alone": {"barrier_eV": 0.65, "energies_along_the_limiting_hop_without_size_correction_eV": [0.52, 0.58, 0.65, 0.65, 0.66, 0.59, 0.52], "limiting_hop_bows_by_Å": 0.3}}, "ground_state": {"method": "r²SCAN+rVV10", "program": "dft", "energy_above_hull_meV_per_atom": 46, "magnetic_order": "none"}, "notes_on_the_results": {"notes": ["As the potential relaxes it, without DFT, the interstitial can rest in several forms. Form A is at (0.50, 0.68, 0.05), with 1 Se at 2.68 Å, 3 Te at 2.71 to 2.75 Å and 1 Sc at 2.96 Å. Form B, which is 0.50 eV higher, is a pair of Ag atoms 2.72 Å apart, in place of one on a site of Ag. Form C, which is 0.55 eV higher, is a pair of Ag atoms 2.64 Å apart, in place of one on a site of Ag. Form D, which is 0.59 eV higher, is a pair of Ag atoms 2.76 Å apart, in place of one on a site of Ag.", "The search found no way from form A onto the endless path that is as low as the path itself, whose forms lie about 0.4 eV or more above that one. That difference is part of the barrier, which therefore suits interstitials that have had time to settle among their forms. One that is already on the path moves more easily. For the lowest interstitial, 1 of the other forms and 1 of the other saddles, DFT's energy is that of a structure which the potential relaxed and DFT didn't, since DFT's forces on it were already small.", "On the potential's interstitial and saddle, r²SCAN+rVV10 found forces of 0.05 eV/Å (rms). Relaxing the saddle in r²SCAN+rVV10 moved atoms by up to 0.08 Å. That took 1 step for the saddle.", "Of 40 candidate hops, the potential has a finished band for 25. The search dropped 8 of the 40 beforehand, for lying over about 5 eV halfway or for sliding to another resting place. With no correction for the cell's size, it has the limiting hop's top at 0.66 eV. The lowest hops that this calculation left to the potential are one from form B to form B, of 2.13 Å along c, with its top at 0.72 eV; one from form C to form C, in which the interstitial only turns in place, 2 atoms moving by 0.88 and 0.88 Å, at 0.75 eV; one from form A to form C, in which 2 atoms move together, by 2.96 and 1.54 Å, at 0.93 eV. Those with no finished band include one from form B to form C, in which 3 atoms move, by 3.31, 1.55 and 1.54 Å, whose roughly relaxed middle lies at 1.48 eV.", "By the potential alone, on structures that it relaxed and with its size corrections, joining hops into one network in the ac plane takes 0.35 eV more than its own easiest path. The search sought no hop to a further resting place, which the potential alone puts 0.64 eV above the lowest form in the cell of 72 atoms. That is below the potential's own top for that network's highest hop, so a path by way of it might be lower.", "Joining hops into one network in all three directions takes 0.98 eV, by a calculation that rests partly on structures which only the potential relaxed.", "In the supercell the potential has 0.70 eV for the saddle that limits its own easiest path, and on the same structures, with no atom moved, a second potential, PET-OMat, has 0.47 eV."]}, "run_times": {"this_property": ["The learned potential PET-MAD, relaxations and nudged elastic bands for an interstitial's hops, then single points of the smaller cell in PET-OMat (73 atoms, at least 25 paths, minima and saddles relaxed again with 289 atoms): 23 min on 16 vCPUs (Intel Xeon).", "The learned potential PET-MAD, finite-difference Hessian to precondition DFT's steps, 8 runs (73 atoms): 39 to 61 s each on 4 vCPUs, summing to 6.9 min.", "r²SCAN+rVV10 single point, 13 runs (73 atoms, 4 k-points, charged cell): 15 to 76 s each on 16 vCPUs, summing to 7.1 min.", "Together these used 8.5 vCPU-hours."]}}